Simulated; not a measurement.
{"formula": "Ni3OF5", "space_group": "Pmn2_1", "property": "refractive index and optical absorption", "method": {"name": "r²SCAN+U by independent particles, moved to HSE06's gap, without excitons, local fields, phonons or spin–orbit coupling", "program": "dft", "known_error": "We have no test on magnets, and in our tests on 54 other crystals with direct gaps over 1.2 eV, it missed the refractive index measured below the gap by 3% on average."}, "notes": ["The onsets share the error of HSE06's gap. In our tests on 44 magnetic insulators of 3d metals, HSE06 missed the measured gap, mostly an edge of absorption, by 0.7 eV on average, and was usually too wide.", "The remaining notes are on the crystal's structure and ground state.", "In our tests on five chlorides and bromides, the gap in r²SCAN with a U was up to 1.5 eV too narrow. We have tested no fluoride, whose gap may be several eV too narrow.", "r²SCAN+U can choose the wrong magnetic order, or give one to a crystal that really has none."], "caution": "Some of these results are doubtful; see the notes after them.", "structure": {"cell": {"a": 9.191, "b": 4.644, "c": 4.648}, "sites": [["Ni", "2a", 0, 0.2329, 0], ["Ni", "4b", 0.162, 0.7521, 0.4792], ["O", "2a", 0, 0.9396, 0.2923], ["F", "2a", 0, 0.5389, 0.6892], ["F", "4b", 0.1674, 0.0483, 0.7908], ["F", "4b", 0.1692, 0.4421, 0.1808]], "relaxed_in": "r²SCAN+U (U = 2.4 eV on Ni)", "starting_structure": "a calculated one from the Alexandria database"}, "values": {"refractive_index_at_long_wavelengths": 1.69, "electronic_permittivity": 2.84, "refractive_index_at_589_nm": 1.74, "refractive_index_at_589_nm_by_polarisation": {"along a": 1.78, "along b": 1.72, "along c": 1.72}, "birefringence_at_long_wavelengths": 0.054, "birefringence_at_589_nm": 0.065, "abbe_number": 13, "onset_of_direct_absorption_at_1_per_μm_eV": 3.09, "onset_above_band_gap_eV": 0.31, "onset_of_direct_absorption_at_10_per_μm_eV": 3.55, "direct_absorption_at_589_nm_per_μm": 0, "efficiency_of_an_ideal_solar_cell_0.5_μm_thick_by_direct_absorption_percent": 3.5}, "ground_state": {"method": "r²SCAN+U", "program": "dft", "energy_above_hull_meV_per_atom": 67, "magnetic_order": "antiferromagnetic"}, "notes_on_the_results": {"notes": ["Every transition is moved up by 1.49 eV, which makes the least direct gap 2.85 eV, as in HSE06. The band gap in HSE06 is 2.77 eV, and without phonons nothing is absorbed between the two.", "The transition across r²SCAN+U's least direct gap is forbidden or nearly so: its Kane energy 2|p|²/m is under 0.01 eV. No transition at that point up to 3.0 eV higher has a mean Kane energy of 1 eV.", "Some polarisation reaches 1 per μm at 2.98 eV, and at 3.25 eV all of them do, a spread of 0.27 eV. By axis, it is first reached at 3.08 eV along a, 2.98 eV along b and 3.25 eV along c. In between, the strongest absorption falls back to 1.9 per μm, at 3.22 eV.", "Up to 10 eV, the mean ε₂, smoothed by 0.1 eV, has peaks of 3.2 at 3.7 eV and 1.3 at 6.9 eV.", "Sunlight (AM1.5G) offers 3.3 mA/cm² above the band gap of 2.77 eV, of which a film 500 nm thick on a mirror, with no reflection at its front, absorbs 1.6 by direct transitions. With only the radiative loss of a perfect absorber with that gap, a film's efficiency would be 3.5%. That is as uncertain as the absorption near the edge.", "The shift exceeds the gap that it corrects, so the strength of the absorption near the edge is uncertain. Where that absorption is strong, the index is uncertain too, even at long wavelengths. In a magnet one shift for all transitions is crude, and those within an ion's own shell, which colour many such crystals, are missing.", "The remaining notes are on the crystal's structure and ground state.", "A non-collinear magnetic order, of which none was calculated, is likely to be lower."]}, "run_times": {"this_property": ["HSE06 single point with band energies (36 atoms, 45 k-points, bands at 8 k-points, spin-polarised): 1.7 min on 32 vCPUs (AMD EPYC).", "r²SCAN+U single point with independent-particle optics (36 atoms, 90 k-points, 45-point k-mesh for the optics, 343 bands, k·p interpolation between the k-points, spin-polarised): 2.2 min on 16 vCPUs (AMD EPYC).", "r²SCAN+U single point with independent-particle optics (36 atoms, 90 k-points, 1 k-point for the optics, 104 empty bands, spin-polarised): 2.0 min on 16 vCPUs (AMD EPYC).", "Together these used 2.0 vCPU-hours."]}}